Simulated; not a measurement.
{"formula": "Ba2TeSe2", "space_group": "I4/mmm", "property": "point defect", "of": {"defect": "Se vacancy"}, "method": {"name": "DD-RSH-CAM supercell at one k-point, with the atoms held where r²SCAN+rVV10 left them after a search in PBEsol, and corrected for its size", "program": "VASP 6.6.1, with our DFT code for the band gap and the permittivities, and pydefect 0.10.1 for the correction", "known_error": "Seven anion vacancies' levels were 0.2 eV from measured ones on average."}, "notes": ["Charges from +2 to −2 were calculated, in a supercell of 50 atoms whose images lie 11.0 Å apart. There, at one mean-value k-point, away from Γ, VASP relaxed twelve defect structures with PBEsol, and then, with r²SCAN+rVV10, the best at each charge that the defect held. A relaxation stops, often at its first step in the second functional, once it is predicted to gain under 4 meV more in the first or 8 meV in the second, and that gain is counted. One that runs out of steps may have up to 50 meV left. The size correction (after Kumagai and Oba) uses a static permittivity of 12 to 27 by axis.", "The remaining notes are on the crystal's structure and ground state.", "The gap in r²SCAN+rVV10 is typically 20 to 30% too narrow, by our tests."], "caution": "Some of these results are doubtful; see the notes after them.", "structure": {"cell": {"a": 4.527, "c": 16.624}, "sites": [["Ba", "4e", 0, 0, 0.3676], ["Te", "2a", 0, 0, 0], ["Se", "4e", 0, 0, 0.1709]], "relaxed_in": "r²SCAN+rVV10", "starting_structure": "a calculated one from the Alexandria database"}, "values": {"host_band_gap_eV": 2.26, "stable_charges": [2, 0], "transition_levels": [{"charges": "+2/0", "above_valence_band_eV": 0.42, "below_conduction_band_eV": 1.84}]}, "ground_state": {"method": "r²SCAN+rVV10", "program": "our DFT code", "energy_above_hull_meV_per_atom": 30, "magnetic_order": "none"}, "notes_on_the_results": {"notes": ["VASP then ran DD-RSH-CAM on three of the defect's structures and on the perfect cell, with the atoms held. Those are the states that were stable in r²SCAN or might become so, and the hybrid hasn't tested any other charge. The valence-band top is the perfect cell's highest level, moved by r²SCAN's step from its k-point to the true top, and the gap of 2.3 eV is DD-RSH-CAM's by our DFT code. These values leave out spin–orbit coupling, which narrows the ground state's gap by 0.09 eV. DD-RSH-CAM's share of exact exchange falls from 100% at short range to 15% at long range, which is the inverse of the crystal's electronic permittivity, and is half way between at 0.4 Å.", "As the Fermi level rises through the gap, the defect's charge goes from +2 to 0. (+2/0) lies 0.42 eV above the valence-band top and 1.84 eV below the conduction-band bottom. It takes more than one electron at once (negative U), and there the charge +1 lies 0.16 eV higher. No negative state was found to be stable in the gap.", "Counting from the valence-band top, the study from r²SCAN+rVV10's energies, in HSE06's gap of 2.0 eV, has (+2/0) at 0.16 eV. That puts (+2/0) 1.81 eV below HSE06's conduction-band bottom.", "At a charge of 0, one Te atom nearby moves 2.4 Å, into the empty site, and then has 5 Ba at 3.33 to 3.56 Å. At a charge of +2, one Se atom nearby moves 1.1 Å towards the site, and then has 1 Te at 2.59 Å.", "At a charge of 0 it has in effect become Te on Se's site beside a vacancy of Te. No barrier to that change was calculated, so a plain vacancy may persist, with other levels. Only the nearest neighbours are listed, so longer bonds may be left out."]}, "run_times": {"this_property": ["Our DFT code, r²SCAN DFPT permittivity and Born charges with their ground state (5 atoms, 100 k-points, 600-point k-mesh for the density and further k-points of its own for the field's response): 64 s on 4 vCPUs (AMD EPYC).", "Our DFT code, RPA@r²SCAN dielectric matrix at one q-point with its ground state (5 atoms, 9 k-points, 711 empty bands, 150 eV screening cutoff): 25 s on 16 vCPUs (Intel Xeon).", "Our DFT code, DD-RSH-CAM single point (5 atoms, 75 k-points): 57 s on 16 vCPUs (Intel Xeon).", "Our DFT code, DD-RSH-CAM's screened stand-in single point with band energies (5 atoms, 75 k-points, bands at 6 k-points): 35 s on 16 vCPUs (AMD EPYC).", "Our DFT code, r²SCAN single point, 2 runs (5 atoms): 6 s (75 k-points) and 6 s (243 k-points) on 4 vCPUs (AMD EPYC).", "Our DFT code, r²SCAN single point with band energies, 3 runs (5 atoms, 75 k-points): from 7 s (bands at 16 k-points) to 11 s (bands at 56 k-points) on 4 vCPUs (AMD EPYC), summing to 25 s.", "Our DFT code, HSE06 single point with band energies (5 atoms, 75 k-points, bands at 5 k-points): 60 s on 16 vCPUs (Intel Xeon).", "Our DFT code, r²SCAN single point with band energies (5 atoms, 147 k-points, bands at 4 k-points): 6 s on 4 vCPUs (Intel Xeon).", "Our DFT code, r²SCAN DFPT Γ-point phonons, permittivity and Born charges with their ground state (5 atoms, 100 k-points, 600-point k-mesh for the density and further k-points of its own for the field's response): 98 s on 4 vCPUs (Intel Xeon).", "pydefect, finite-size charge corrections, 14 runs: 2 to 4 s each on 4 vCPUs, summing to 37 s.", "Its runs, timed or not, include those on the perfect crystal, and the semilocal search for the defect's structures."]}}